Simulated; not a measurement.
{"title": "GeCl₂ leaving (*Si)₂GeCl₂, on Si₀.₅Ge₀.₅(100)-(2×1), with one Cl on each dimer atom (after 1 HCl), at site 2", "sort": "desorption of a product", "process": "chemical etching, by neutral molecules or atoms in a vacuum, with no ions, light or solvent", "equation": "(*Si)₂GeCl₂ → the surface without it + GeCl₂(g)", "notation": "A star marks an atom that is bound to the rest of the solid, a dot a dangling bond, and (g) one molecule or atom in the gas.", "surface": "Si₀.₅Ge₀.₅(100)-(2×1), with one Cl on each dimer atom. The surface had already been through (*Si)₂(*SiCl)GeCl + HCl(g) → (*Si)₂GeCl₂ + *SiHCl. Each earlier step gave the lowest such product that a search found, whatever its barrier.", "series": [{"series": "A surface atom desorbs with its end groups (the atom's end groups: Cl₂; the atom's bonds to the solid: 2; the earlier steps: 1 × HCl; what leaves with it: Cl₂)", "what_changes": "the surface and its site", "here": "Si₀.₅Ge₀.₅(100)-(2×1), with one Cl on each dimer atom; site 2; (*Si)₂GeCl₂"}], "method": {"slab": "The slab was cut from the bulk crystal, with 7 atomic layers and an H-capped back. The lowest 2 layers and their H are held. For this record DFT relaxed all but the 32 held atoms of the slab's 82 (Ge₂₈Si₂₈H₁₇Cl₉), in a periodic cell of 11.07 by 11.07 Å at 90° (1.22 nm²) that is 25 Å high. The cell's sides and the held atoms' places were set beforehand, with our DFT code, another plane-wave PAW code.", "dft": "Plane-wave PAW DFT in VASP 6.6.1, with a cutoff of 500 eV, a 2×2 mesh of k-points shifted from Γ by 0.5 and 0.5 of a step, Gaussian smearing of 0.01 eV and a dipole correction. Each gas is one molecule in a box, at the same cutoff. The PAW datasets are VASP's Cl_h, Ge_GW, Ge_d, H_GW and Si, whose projectors are applied in real space on slabs. Of an element's two, the one with the d shell as valence is for its atoms in the bonds that the search named, those that leave, those bound to N, O or F before the step, and a gas's. Structures were converged on r²SCAN+rVV10's own forces, to 0.03 eV/Å unless a doubt says otherwise, by our optimiser, in which a learned potential only chooses the next point. Each energy is then a single point from a fresh start, with its total moment held at a whole number. Where a closed shell on a slab had orbitals that polarise easily, or a narrow gap, a start with opposed moments was tried too, and a triplet if that won, if the gap was narrow or, in r²SCAN+rVV10, if one atom had filled and empty levels close together. A molecule with a small gap was tried at other total moments. Other methods began from r²SCAN+rVV10's moments, and on a slab kept an open shell's total. The lowest state is given, and that search can miss a lower one. The values in HSE06-D3(BJ), rev-vdW-DF2 and RPBE are such single points on r²SCAN+rVV10's structures, and not those methods' own minima or saddles. RPBE has no dispersion term, so can put a state that dispersion binds, as it does a large adsorbed molecule, far too high. The values on a finer k-mesh are single points on the same structures. Short launches in RPBE start each run, seed its spins, and print the charges of r²SCAN+rVV10's orbitals, which they then hold still. Their energies and forces, of which VASP can warn, aren't used. HSE06's exact exchange is on VASP's coarser grid (PRECFOCK = Fast), which by an estimate puts about 1% of such cases off by 0.02 to 0.05 eV, or over 10% of a small value.", "search": "Paths were searched with the potential PET-MAD (PET-MAD-S 1.6, learned from r²SCAN without spin), with D3(BJ) added. From 2 choices of reacting atoms it relaxed 110 poses with the bonds half made, tried to climb from 18 of them to saddles, and drove the bonds from 10 other starts, and found 20 paths, repeats included. The choices were of these sorts: directly; with its two neighbours drawn together. 5 of the lowest paths were then tried in DFT. The record gives the lowest, preferring those without side reactions. Each saddle has a negative curvature in DFT, and was followed down on both sides. A lower path, or another reaction altogether, may exist. Beside those counts, a second search from 33 new starts, with another learned potential, offered DFT two further paths. The lowest product was also sought by a second search, from new starts.", "zero_point_terms": "They are harmonic, from the vibrations of 11 atoms at and around the reacting bonds, with all the others held. DFT's are from central differences of 0.03 Å, which soften the turning of an X–H, so that a free H₂'s or HF's reads up to about 200i cm⁻¹. "}, "known_errors": ["Against seven measured activation energies of eliminations from silanes, halodisilanes and germanes in the gas, r²SCAN+rVV10 with zero-point terms was off by 0.18 eV on average (8%), and missed our mark on the changes between like reactions (0.28 eV off, or about 100% of their mean size). On those molecules ωB97M-V (7%) and CCSD(T) (5%) met our marks. Taking SiF₂, SiCl₂, GeCl₂ or GeBr₂ out of a whole dimer on a perfect (100) terrace needed about twice the energy that their measured desorption temperatures imply (2.1 eV or 93% more, for an assumed prefactor of 10¹⁴ per second), which missed our mark, so a real face probably loses them by another route. These checks, and any counts of repeated searches, are from calculations in our DFT code, another code. The quickest 26 of 28 steps that were searched afresh in both codes had the same sort of outcome, though in one a search found only a part of the path. Their r²SCAN+rVV10 barriers and other energies differed by a mean 0.018 eV (under 2%), and by at most 0.05 eV but for two reaction energies (0.13 and 0.28 eV), whose searches probably found different products. The other 2 weren't compared.", "In a random 44 steps with a whole barrier, a harder search from another seed moved that by a mean 0.04 eV (3%), and lowered no highest saddle by over 0.05 eV, but in two it found only a barrier 0.3 or 0.5 eV (5 or 48%) higher. Of eight with a partial or stray path, it lowered one by 1.05 eV (75% of those barriers' mean). Of 11 with no barrier, it gave a saddle in one. ", "Energies are electronic ones, extrapolated to no smearing, with no zero-point, thermal or entropy terms and no spin–orbit coupling. They hold for this slab and coverage, and the slab's size wasn't varied for this case.", "A surface that earlier steps prepared may not be in its lowest form. "], "doubts": ["The alloy is one random arrangement, with each layer half Ge and every dimer Si–Ge, whereas Ge gathers at a real face.", "Some of these results are doubtful; see the notes after them."], "reacting_bonds": {"mechanism_searched": "The reacting Ge atom and its Cl₂ are drawn away from every atom that holds them.", "site_and_mechanism": "with its two neighbours drawn together", "bonds_to_break": ["Ge50–Si42", "Ge50–Si47"], "pairs_that_the_search_drew_together": ["Si42–Si47"]}, "outcome": "Two saddles were found on the path. The step's largest rise is from the surface before the step to the products apart.", "values": [{"quantity": "barrier", "definition": "The energy of saddle 1 less that of the surface before the step. It's the path's largest rise from a minimum to a later saddle.", "eV": {"r²SCAN+rVV10": 1.62, "HSE06-D3(BJ)": 1.77, "rev-vdW-DF2": 1.22, "RPBE": 1.25, "r²SCAN+rVV10 on a finer k-mesh": 1.62}, "agreement": "The slab's 3 methods with dispersion span 0.55 eV, or 34% of r²SCAN+rVV10's value.", "zero_point_term_to_add_eV": {"r²SCAN+rVV10": -0.05}}, {"quantity": "reverse barrier", "definition": "The energy of saddle 1 less that of intermediate 1. It's the largest such rise on the way back from the path's end.", "eV": {"r²SCAN+rVV10": 1.0, "HSE06-D3(BJ)": 1.11, "rev-vdW-DF2": 0.82, "RPBE": 0.85, "r²SCAN+rVV10 on a finer k-mesh": 1.0}, "agreement": "The slab's 3 methods with dispersion span 0.29 eV, or 29% of r²SCAN+rVV10's value.", "zero_point_term_to_add_eV": {"r²SCAN+rVV10": -0.03}}, {"quantity": "largest rise", "definition": "Each method's own largest rise from one state to a later one, between the reactants and the products, among the states that it calculated. In r²SCAN+rVV10 it's from the surface before the step to the products apart.", "eV": {"r²SCAN+rVV10": 2.13, "HSE06-D3(BJ)": 2.41, "rev-vdW-DF2": 1.56, "RPBE": 1.25, "r²SCAN+rVV10 on a finer k-mesh": 2.13}, "agreement": "The slab's 3 methods with dispersion span 0.85 eV, or 40% of r²SCAN+rVV10's value.", "zero_point_term_to_add_eV": {"r²SCAN+rVV10": -0.08}}, {"quantity": "reaction energy", "definition": "The energy of the products apart less that of the surface before the step. It's negative where the step releases energy. The surface after is the lowest of 2 relaxed forms.", "eV": {"r²SCAN+rVV10": 2.13, "HSE06-D3(BJ)": 2.41, "rev-vdW-DF2": 1.56, "RPBE": 0.25, "r²SCAN+rVV10 on a finer k-mesh": 2.13}, "agreement": "The slab's 3 methods with dispersion agree on the sign, and span 0.85 eV, or 40% of r²SCAN+rVV10's value. RPBE, without dispersion, has the same sign as r²SCAN+rVV10.", "zero_point_term_to_add_eV": {"r²SCAN+rVV10": -0.08}}, {"quantity": "reaction energy before anything leaves", "definition": "The energy of the path's end less that of the surface before the step.", "eV": {"r²SCAN+rVV10": 1.56, "HSE06-D3(BJ)": 1.67, "rev-vdW-DF2": 1.03, "RPBE": 0.78, "r²SCAN+rVV10 on a finer k-mesh": 1.55}, "agreement": "The slab's 3 methods with dispersion agree on the sign, and span 0.64 eV, or 41% of r²SCAN+rVV10's value. RPBE, without dispersion, has the same sign as r²SCAN+rVV10.", "zero_point_term_to_add_eV": {"r²SCAN+rVV10": -0.07}}, {"quantity": "desorption energy of what leaves", "definition": "The energy of the products apart less that of the path's end. It includes the surface's relaxation afterwards, and no barrier to it was searched for.", "eV": {"r²SCAN+rVV10": 0.58, "HSE06-D3(BJ)": 0.74, "rev-vdW-DF2": 0.53, "RPBE": -0.53, "r²SCAN+rVV10 on a finer k-mesh": 0.57}, "agreement": "The slab's 3 methods with dispersion agree on the sign, and span 0.21 eV, or 36% of r²SCAN+rVV10's value. RPBE, without dispersion, has the opposite sign to r²SCAN+rVV10.", "zero_point_term_to_add_eV": {"r²SCAN+rVV10": -0.01}}], "rate_constants": {"about": "log₁₀ of rates in s⁻¹ over one saddle at one site, by harmonic transition-state theory. Each takes its method's energies, and r²SCAN+rVV10's quantum vibrations of the atoms that the zero-point terms cover, with those under 50 cm⁻¹ raised to that. The spread is that of the methods with dispersion. It isn't the whole error, since tunnelling, other paths, anharmonic motion and the other atoms' entropy are left out. None is given where a barrier is too low for the theory, or from a molecule that the method binds by under 3kT. They haven't been checked against measurements, and aren't rates of growth or etching.", "tables": [{"of": "From the surface before the step over saddle 1. The products lie above this saddle, so the whole step can be far slower.", "rates": [{"celsius": 25, "log10_per_second": {"r²SCAN+rVV10": -13.5, "HSE06-D3(BJ)": -16.0, "rev-vdW-DF2": -6.6, "RPBE": -7.3}, "spread_in_decades": 9.4}, {"celsius": 250, "log10_per_second": {"r²SCAN+rVV10": -1.8, "HSE06-D3(BJ)": -3.3, "rev-vdW-DF2": 2.1, "RPBE": 1.7}, "spread_in_decades": 5.4}, {"celsius": 600, "log10_per_second": {"r²SCAN+rVV10": 4.4, "HSE06-D3(BJ)": 3.5, "rev-vdW-DF2": 6.7, "RPBE": 6.5}, "spread_in_decades": 3.2}]}, {"of": "Backwards from intermediate 1 over saddle 1.", "rates": [{"celsius": 25, "log10_per_second": {"r²SCAN+rVV10": -3.8, "HSE06-D3(BJ)": -5.6, "rev-vdW-DF2": -0.7, "RPBE": null}, "spread_in_decades": 4.9}, {"celsius": 250, "log10_per_second": {"r²SCAN+rVV10": 3.4, "HSE06-D3(BJ)": 2.4, "rev-vdW-DF2": 5.2, "RPBE": null}, "spread_in_decades": 2.8}, {"celsius": 600, "log10_per_second": {"r²SCAN+rVV10": 7.2, "HSE06-D3(BJ)": 6.6, "rev-vdW-DF2": 8.3, "RPBE": null}, "spread_in_decades": 1.7}]}]}, "notes": ["A separate search over sites and conformers found no product of this equation alone that lies more than 0.05 eV below this path's."], "states": {"about": "All of these are r²SCAN+rVV10's, unless a key names another method. An atom's number is its place in the cell, and a bonded neighbour is any atom within about 1.3 times the sum of the covalent radii, which at a saddle can be a mere contact. Energies count from the surface before the step, with any arriving gas far away. An imaginary wavenumber is from DFT's curvature along a direction that the optimiser's model gave, so its size is roughly a lower limit. A slab's gap and edges are those of the whole thin slab at its k-points, surface states and underside included, so they aren't the material's own. Those points omit Γ, so they can overstate even the slab's gap, and serve only to compare states. Where a molecule has no bound empty level, its LUMO is a state of its box. The dipole is the whole cell's, and is positive where its positive end is on top. Bader's charges are left out where their basins were doubtful, and on a slab with covalent bonds between like atoms, where their signs can mislead. Hirshfeld's are on another scale, and are usually several times smaller. ", "in_order": [{"state": "the surface before the step", "is": "a minimum", "energy_eV": 0.0, "lengths_Å": {"Ge50–Si42": 2.43, "Ge50–Si47": 2.41, "Si42–Si47": 3.98}, "bonded_neighbours_Å": {"Si42": "Si49 2.35, Si37 2.37, Si34 2.40, Ge50 2.43", "Si47": "Si55 2.34, Ge38 2.39, Ge50 2.41, Ge39 2.41", "Ge50": "Cl81 2.17, Cl74 2.19, Si47 2.41, Si42 2.43"}, "hirshfeld_charges_e": {"Si42": 0.0, "Si47": 0.01, "Ge50": 0.2}, "gap_eV": {"r²SCAN+rVV10": 1.47, "HSE06-D3(BJ)": 1.89}, "band_edges_from_the_vacuum_eV": {"r²SCAN+rVV10": {"highest_filled": -6.31, "lowest_empty": -4.84}, "HSE06-D3(BJ)": {"highest_filled": -6.6, "lowest_empty": -4.71}}, "dipole_e_Å": -0.91}, {"state": "the path's start", "is": "a minimum", "energy_eV": 0.0, "lengths_Å": {"Ge50–Si42": 2.42, "Ge50–Si47": 2.41, "Si42–Si47": 3.98}}, {"state": "saddle 1", "is": "a saddle", "energy_eV": 1.62, "lengths_Å": {"Ge50–Si42": 2.66, "Ge50–Si47": 3.08, "Si42–Si47": 3.6}, "bonded_neighbours_Å": {"Si42": "Si34 2.37, Si37 2.39, Si49 2.41, Ge50 2.66", "Si47": "Ge38 2.40, Ge39 2.42, Si55 2.41", "Ge50": "Cl81 2.18, Cl74 2.25, Si42 2.66"}, "hirshfeld_charges_e": {"Si42": 0.05, "Si47": -0.01, "Ge50": 0.21}, "gap_eV": {"r²SCAN+rVV10": 0.56, "HSE06-D3(BJ)": 0.89}, "dipole_e_Å": -0.9}, {"state": "intermediate 1", "is": "a minimum", "energy_eV": 0.62, "lengths_Å": {"Ge50–Si42": 2.56, "Ge50–Si47": 4.38, "Si42–Si47": 4.13}, "bonded_neighbours_Å": {"Si42": "Si49 2.34, Si37 2.37, Si34 2.37, Ge50 2.56", "Si47": "Cl74 2.13, Si55 2.34, Ge39 2.38, Ge38 2.42", "Ge50": "Cl81 2.21, Cl74 2.62, Si42 2.56"}, "hirshfeld_charges_e": {"Si42": -0.07, "Si47": 0.1, "Ge50": 0.2}, "gap_eV": {"r²SCAN+rVV10": 1.41, "HSE06-D3(BJ)": 1.8}, "dipole_e_Å": -0.86, "other_bonds_since_the_reactants": "Si47–Cl74 formed"}, {"state": "saddle 2", "is": "a saddle", "energy_eV": 1.59, "lengths_Å": {"Ge50–Si42": 3.48, "Ge50–Si47": 4.37, "Si42–Si47": 3.2}, "bonded_neighbours_Å": {"Si42": "Si37 2.37, Si34 2.38, Si49 2.45", "Si47": "Ge38 2.41, Ge39 2.41, Si55 2.47", "Ge50": "Cl81 2.18, Cl74 2.30, Cl75 2.64"}, "hirshfeld_charges_e": {"Si42": -0.01, "Si47": 0.06, "Ge50": 0.24}, "gap_eV": {"r²SCAN+rVV10": 0.72, "HSE06-D3(BJ)": 1.05}, "dipole_e_Å": -0.95, "other_bonds_since_the_reactants": "Ge50–Cl75 formed"}, {"state": "the path's end", "is": "a minimum", "energy_eV": 1.56, "lengths_Å": {"Ge50–Si42": 3.57, "Ge50–Si47": 4.56, "Si42–Si47": 3.1}, "bonded_neighbours_Å": {"Si42": "Si37 2.37, Si34 2.39, Si49 2.47", "Si47": "Ge38 2.39, Ge39 2.41, Si55 2.47", "Ge50": "Cl81 2.19, Cl74 2.25, Cl75 2.78"}, "hirshfeld_charges_e": {"Si42": 0.01, "Si47": 0.04, "Ge50": 0.22}, "gap_eV": {"r²SCAN+rVV10": 0.68, "HSE06-D3(BJ)": 1.01}, "dipole_e_Å": -1.08, "other_bonds_since_the_reactants": "Ge50–Cl75 formed"}, {"state": "the surface after the step", "is": "a minimum", "lengths_Å": {"Si42–Si47": 3.14}, "bonded_neighbours_Å": {"Si42": "Si37 2.36, Si34 2.38, Si49 2.46", "Si47": "Ge38 2.39, Ge39 2.41, Si55 2.46"}, "hirshfeld_charges_e": {"Si42": 0.02, "Si47": 0.02}, "gap_eV": {"r²SCAN+rVV10": 0.64, "HSE06-D3(BJ)": 0.98}, "band_edges_from_the_vacuum_eV": {"r²SCAN+rVV10": {"highest_filled": -6.25, "lowest_empty": -5.61}, "HSE06-D3(BJ)": {"highest_filled": -6.52, "lowest_empty": -5.54}}, "dipole_e_Å": -0.84}, {"state": "the leaving gas", "is": "a molecule of GeCl₂", "bonded_neighbours_Å": {"Ge50": "Cl81 2.18, Cl74 2.18"}, "hirshfeld_charges_e": {"Ge50": 0.36}, "homo_lumo_gap_eV": {"r²SCAN+rVV10": 3.6, "HSE06-D3(BJ)": 4.35}}]}, "structures": {"about": "Positions in Å of the reacting groups and the atoms that hold them, with the vacuum along +z. The minima and saddles are r²SCAN+rVV10's. The slab is periodic in its plane, so two bonded atoms may be printed a cell apart.", "the path's start": "Si34 5.53 8.33 12.68; Si37 8.31 5.54 12.42; Ge38 11.03 8.29 12.42; Ge39 8.31 11.07 12.66; Si42 6.97 6.83 13.88; Si47 9.77 9.65 13.94; Si49 6.04 5.09 15.15; Ge50 8.34 8.25 15.29; Si55 11.55 10.62 15.11; Cl74 6.81 9.63 16.02; Cl75 4.93 11.55 17.25; Cl81 8.93 7.67 17.30", "saddle 1": "Si34 5.53 8.34 12.61; Si37 8.34 5.61 12.44; Ge38 10.99 8.31 12.43; Ge39 8.35 11.04 12.67; Si42 7.01 6.98 13.86; Si47 9.61 9.47 14.01; Si49 6.08 5.16 15.14; Ge50 7.41 8.57 15.96; Si55 11.50 10.48 15.11; Cl74 8.15 10.66 16.35; Cl75 5.04 11.00 17.12; Cl81 8.52 7.55 17.54", "saddle 2": "Si34 5.58 8.30 12.63; Si37 8.31 5.61 12.40; Ge38 10.96 8.30 12.43; Ge39 8.33 11.02 12.63; Si42 7.25 7.13 13.87; Si47 9.50 9.40 13.99; Si49 6.22 5.26 15.07; Ge50 6.25 8.68 16.82; Si55 11.41 10.50 15.09; Cl74 8.40 9.49 16.69; Cl75 5.39 11.16 17.07; Cl81 6.21 8.49 18.99", "the path's end": "Si34 5.57 8.32 12.65; Si37 8.33 5.62 12.40; Ge38 10.97 8.29 12.41; Ge39 8.33 11.02 12.61; Si42 7.26 7.15 13.86; Si47 9.46 9.35 13.93; Si49 6.25 5.25 15.08; Ge50 6.20 8.49 17.00; Si55 11.34 10.46 15.08; Cl74 8.42 8.78 17.20; Cl75 5.58 11.20 17.05; Cl81 5.75 8.41 19.14"}, "notes_on_the_results": {"doubts": ["The layer is crowded, with a Cl of the reacting atom 2.96 Å from another atom's, and the energies include that strain or its relief."]}, "run_times": ["search for the lowest product with the learned potential PET-MAD and D3(BJ), 2 runs (82 atoms): 113 to 208 s each on 16 vCPUs (AMD EPYC).", "r²SCAN+rVV10 relaxation in VASP, with the learned potential PET-MAD choosing the steps, 2 runs (80 to 82 atoms): 591 to 632 s each on 16 vCPUs (AMD EPYC).", "r²SCAN+rVV10 single point in VASP, after a rough start in RPBE, 19 runs (79 to 82 atoms): 303 to 3,413 s each on 32 vCPUs (AMD EPYC, Intel Xeon).", "r²SCAN+rVV10 relaxation of a molecule in VASP, with the learned potential PET-MAD choosing the steps, 2 runs (2 to 3 atoms): 57 to 98 s each on 8 vCPUs (AMD EPYC).", "r²SCAN+rVV10 single point of a molecule in VASP, after a rough start in RPBE, 3 runs (2 to 3 atoms): 91 to 173 s each on 8 vCPUs (AMD EPYC).", "relaxations with the learned potential PET-MAD and D3(BJ) (82 atoms): 117 s on 8 vCPUs (AMD EPYC).", "search for the step's paths with the learned potential PET-MAD and D3(BJ) (82 atoms): 1,322 s on 16 vCPUs (AMD EPYC).", "starts for a second search with the learned potential PET-MAD and D3(BJ) (82 atoms): 229 s on 8 vCPUs (AMD EPYC).", "searches for saddles and their ends with a learned potential, and not DFT (82 atoms): 45 s on one shared H100.", "single points on a second search's paths with the learned potential PET-MAD and D3(BJ) (82 atoms): 29 s on 4 vCPUs (Intel Xeon).", "r²SCAN+rVV10 relaxation in VASP, with the learned potential PET-MAD choosing the steps, 5 runs (79 to 82 atoms): 360 to 1,123 s each on 32 vCPUs (AMD EPYC, Intel Xeon).", "r²SCAN+rVV10 search for saddles and their ends in VASP, with the learned potential PET-MAD choosing the steps (82 atoms): 34,136 s on 32 vCPUs (AMD EPYC).", "first guesses at the step's saddles with the learned potential PET-MAD and D3(BJ) (82 atoms): 281 s on 16 vCPUs (AMD EPYC).", "relaxations with a learned potential, and not DFT (79 atoms): 5 s on one shared H100.", "checks of the proposed structures with the learned potential PET-MAD and D3(BJ) (82 atoms): 32 s on 8 vCPUs (Intel Xeon).", "rev-vdW-DF2 single point of a molecule in VASP, after a rough start in RPBE (3 atoms): 141 s on 8 vCPUs (AMD EPYC).", "RPBE single point of a molecule in VASP, after a rough start in RPBE (3 atoms): 77 s on 8 vCPUs (AMD EPYC).", "HSE06-D3(BJ) single point of a molecule in VASP, after a rough start in RPBE (3 atoms): 34 s on 8 vCPUs (AMD EPYC).", "rev-vdW-DF2 single point in VASP, after a rough start in RPBE, 6 runs (79 to 82 atoms): 250 to 834 s each on 16 vCPUs (AMD EPYC, Intel Xeon).", "RPBE single point in VASP, after a rough start in RPBE, 6 runs (79 to 82 atoms): 177 to 593 s each on 16 vCPUs (AMD EPYC).", "HSE06-D3(BJ) single point in VASP, after a rough start in RPBE, 6 runs (79 to 82 atoms): 1,066 to 16,689 s each on 32 vCPUs (AMD EPYC, Intel Xeon).", "r²SCAN+rVV10 force constants by finite differences in VASP, 6 runs (79 to 82 atoms): 4,008 to 9,679 s each on 32 vCPUs (AMD EPYC, Intel Xeon).", "r²SCAN+rVV10 force constants by finite differences in VASP (3 atoms): 607 s on 8 vCPUs (AMD EPYC)."]}